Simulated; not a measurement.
{"material": "amorphous Ge₀.₇Ta₀.₃O₂.₁₅ on Ge", "family": "amorphous insulators on silicon, germanium and other cubic channels", "design": {"channel": "Ge", "host": "Ge", "guest": "Ta", "share": 0.3, "nitrogen": 0}, "what": "one periodic stack of amorphous Ge₀.₇Ta₀.₃O₂.₁₅ and Ge(001), with two interfaces", "formula": "Ta12Ge116O102", "method": "A stack is periodic, with two abrupt interfaces on Ge(001), and has no native oxide, interlayer, hydrogen or fixed charge. The insulator has just enough extra anions to take the electrons of the faces' cut bonds. The insulator was melted and quenched between the faces by the learned potential PET-MAD, with every mass set to 25 u, under restraints that keep the channel whole, its back bonds free of anions, the anions apart and the film unpolarised. Then r²SCAN relaxed it for up to about eight steps at one k-point, with the channel's inner planes held, and lined up the two sides by the potentials at their atoms. The insulator's edges are medians over 6 cells of the glass alone, which PET-MAD quenched and r²SCAN relaxed. They are from PBE0 with 1/ε∞ of exact exchange, in one snapshot of PET-MAD's zero-point and 300 K vibrations. The channel's edges are HSE06's at r²SCAN's lattice, with the valence edge raised as spin–orbit coupling raises r²SCAN's. The code is our DFT code, but for the channel's lattice and spin–orbit shift and the glass's ε∞, which are VASP's.", "check_against_measurements": {"summary": "This method failed its check, against internal photoemission from one group on 12 channels and photoemission from seven groups on silicon. Between channels, a change in the insulator's conduction edge over the channel's valence edge was 0.68 eV off (root mean square), where 0.5 was allowed and predicting no change gives 0.70. A change of insulator was 0.69 eV off for electrons, against 0.64, and 0.87 for holes, against 0.92. Without silica, both were about twice as far off as predicting no change. Against internal photoemission, the conduction edges of insulators other than silica lay 0.5 eV too low on silicon, on average, and 0.5 eV too high on germanium. Barriers for holes were 0.7 eV too high on average, and Al₂O₃'s and HfO₂'s on silicon 0.9 to 2.3 eV too high. Nine of the alloy channels weren't compared, SiGe among them. The channel's gap, which the barrier for electrons subtracts, is unchecked, as are the density, the permittivity and the bonds.", "properties": {}}, "caveats": ["The potential feels no long-range field, and it sets where the ions near the interface end up, and so the interface's dipole. Melting eight pairs again in r²SCAN moved their mean barriers by up to 0.7 eV, and the standard errors leave that out.", "A stack has a gap if r²SCAN gives it over 0.3 eV at its one k-point. The others are averaged in, and the mean is unsound if they are the majority.", "By our own rule, a cell is partly crystallised if its cations' strongest Bragg peak is over half a perfect crystal's. Glassy ones have 0.15 to 0.4 of it, and some lie between.", "The hybrid's gaps of these glasses can miss those of real films by about 2 eV either way. Silica's is 9.9 eV against a measured 8.9 (Afanas'ev and Stesmans, 2000)."], "this_stack": {"electron_barrier_ev": 1.339, "hole_barrier_ev": 4.872, "r2scan_gap_at_one_k_point_ev": 0.936}, "mean_of_all_stacks": {"electron_barrier_ev": 1.732, "hole_barrier_ev": 4.478, "percent_with_a_gap": 80.0}, "partly_crystallised": false, "strongest_bragg_peak_of_the_cations": 0.236, "mean_atom_of_the_channel_faces": {"bonds_to_insulator_anions": 2.25, "bonds_to_insulator_cations": 0.062, "bonds_along_the_face": 0.0, "share_with_under_four_bonds": 0.0}, "largest_force_left_ev_angstrom": 0.814, "quench_ps": 14.7, "structure_from_learned_potential": {"lattice_angstrom": [[11.361, 0.0, 0.0], [0.0, 11.361, 0.0], [0.0, 0.0, 32.826]], "sites_fractional": [["Ge", 0.9797, 0.0015, 0.4269], ["Ge", 0.3253, 0.3242, 0.445], ["Ge", 0.9741, 0.4796, 0.4352], ["Ge", 0.2516, 0.7763, 0.4268], ["Ge", 0.4636, 0.9739, 0.4352], ["Ge", 0.7628, 0.2718, 0.4379], ["Ge", 0.4972, 0.5748, 0.4354], ["Ge", 0.7418, 0.7335, 0.4318], ["Ge", 0.1366, 0.3708, 0.3979], ["Ge", 0.3694, 0.1363, 0.3952], ["Ge", 0.1199, 0.8902, 0.386], ["Ge", 0.3669, 0.6459, 0.3836], ["Ge", 0.6156, 0.364, 0.3926], ["Ge", 0.867, 0.1422, 0.3888], ["Ge", 0.6215, 0.8762, 0.3925], ["Ge", 0.876, 0.6233, 0.3887], ["Ge", 0.0068, 0.2567, 0.3482], ["Ge", 0.2534, 0.0096, 0.3468], ["Ge", 0.0012, 0.7503, 0.3465], ["Ge", 0.2466, 0.4989, 0.3483], ["Ge", 0.4971, 0.2424, 0.3469], ["Ge", 0.7472, 0.003, 0.3483], ["Ge", 0.5053, 0.7579, 0.3444], ["Ge", 0.7444, 0.4973, 0.3479], ["Ge", 0.125, 0.125, 0.3028], ["Ge", 0.375, 0.375, 0.3028], ["Ge", 0.125, 0.625, 0.3028], ["Ge", 0.375, 0.875, 0.3028], ["Ge", 0.625, 0.125, 0.3028], ["Ge", 0.875, 0.375, 0.3028], ["Ge", 0.625, 0.625, 0.3028], ["Ge", 0.875, 0.875, 0.3028], ["Ge", 0.0, 0.0, 0.2596], ["Ge", 0.25, 0.25, 0.2596], ["Ge", 0.0, 0.5, 0.2596], ["Ge", 0.25, 0.75, 0.2596], ["Ge", 0.5, 0.0, 0.2596], ["Ge", 0.75, 0.25, 0.2596], ["Ge", 0.5, 0.5, 0.2596], ["Ge", 0.75, 0.75, 0.2596], ["Ge", 0.125, 0.375, 0.2163], ["Ge", 0.375, 0.125, 0.2163], ["Ge", 0.125, 0.875, 0.2163], ["Ge", 0.375, 0.625, 0.2163], ["Ge", 0.625, 0.375, 0.2163], ["Ge", 0.875, 0.125, 0.2163], ["Ge", 0.625, 0.875, 0.2163], ["Ge", 0.875, 0.625, 0.2163], ["Ge", 0.0, 0.25, 0.173], ["Ge", 0.25, 0.0, 0.173], ["Ge", 0.0, 0.75, 0.173], ["Ge", 0.25, 0.5, 0.173], ["Ge", 0.5, 0.25, 0.173], ["Ge", 0.75, 0.0, 0.173], ["Ge", 0.5, 0.75, 0.173], ["Ge", 0.75, 0.5, 0.173], ["Ge", 0.125, 0.125, 0.1298], ["Ge", 0.375, 0.375, 0.1298], ["Ge", 0.125, 0.625, 0.1298], ["Ge", 0.375, 0.875, 0.1298], ["Ge", 0.625, 0.125, 0.1298], ["Ge", 0.875, 0.375, 0.1298], ["Ge", 0.625, 0.625, 0.1298], ["Ge", 0.875, 0.875, 0.1298], ["Ge", 0.9997, 0.9975, 0.0837], ["Ge", 0.2483, 0.2506, 0.0884], ["Ge", 0.9966, 0.5031, 0.0862], ["Ge", 0.2512, 0.745, 0.084], ["Ge", 0.504, 0.9995, 0.085], ["Ge", 0.7556, 0.2461, 0.0852], ["Ge", 0.5037, 0.4989, 0.0859], ["Ge", 0.7519, 0.7533, 0.0869], ["Ge", 0.1269, 0.3753, 0.0455], ["Ge", 0.3741, 0.1275, 0.0466], ["Ge", 0.1311, 0.8681, 0.0386], ["Ge", 0.3799, 0.6232, 0.0413], ["Ge", 0.6387, 0.3827, 0.0428], ["Ge", 0.8651, 0.1115, 0.039], ["Ge", 0.6319, 0.8782, 0.0402], ["Ge", 0.9011, 0.6576, 0.0447], ["Ge", 0.0233, 0.2287, 0.004], ["Ge", 0.244, 0.0179, 0.9993], ["Ge", 0.0281, 0.7951, 0.9742], ["Ge", 0.2774, 0.47, 0.0015], ["Ge", 0.4848, 0.2684, 0.0072], ["Ge", 0.7695, 0.9428, 0.9821], ["Ge", 0.5175, 0.7378, 0.998], ["Ge", 0.7437, 0.5525, 0.0087], ["Ta", 0.5736, 0.8525, 0.9037], ["O", 0.5982, 0.994, 0.7641], ["O", 0.2224, 0.5261, 0.954], ["O", 0.6286, 0.0195, 0.5685], ["O", 0.0666, 0.1911, 0.6035], ["Ta", 0.8867, 0.8879, 0.4965], ["O", 0.3301, 0.4349, 0.813], ["O", 0.2937, 0.9222, 0.8626], ["Ge", 0.1738, 0.1792, 0.6412], ["O", 0.8208, 0.069, 0.9551], ["Ge", 0.6352, 0.5794, 0.7152], ["O", 0.1335, 0.1351, 0.9033], ["Ge", 0.5051, 0.1401, 0.9189], ["O", 0.0297, 0.6574, 0.9457], ["O", 0.0042, 0.5397, 0.4869], ["O", 0.3034, 0.2971, 0.5805], ["O", 0.2808, 0.0779, 0.6291], ["O", 0.8817, 0.8369, 0.984], ["O", 0.9302, 0.3931, 0.6386], ["O", 0.6664, 0.408, 0.6453], ["Ge", 0.6041, 0.8957, 0.5972], ["O", 0.6481, 0.6, 0.4318], ["Ge", 0.3069, 0.4993, 0.7664], ["Ge", 0.7706, 0.1831, 0.9252], ["O", 0.4164, 0.9783, 0.6952], ["O", 0.8562, 0.8397, 0.5529], ["O", 0.0226, 0.293, 0.9546], ["O", 0.1788, 0.6719, 0.4572], ["O", 0.1319, 0.1775, 0.6938], ["O", 0.5696, 0.569, 0.8163], ["O", 0.6221, 0.627, 0.9854], ["O", 0.8294, 0.5423, 0.9635], ["O", 0.2214, 0.3299, 0.6526], ["O", 0.0105, 0.8631, 0.7464], ["O", 0.0606, 0.9633, 0.8533], ["Ta", 0.6295, 0.0983, 0.5163], ["O", 0.9696, 0.7717, 0.8226], ["O", 0.3891, 0.6245, 0.761], ["Ge", 0.1602, 0.3245, 0.7104], ["O", 0.7611, 0.0071, 0.5027], ["O", 0.7928, 0.5699, 0.5446], ["O", 0.9576, 0.367, 0.5506], ["O", 0.5248, 0.3448, 0.8462], ["O", 0.0639, 0.4424, 0.7091], ["O", 0.1692, 0.5645, 0.7668], ["O", 0.2884, 0.4632, 0.4683], ["Ge", 0.6877, 0.0001, 0.8108], ["O", 0.48, 0.7978, 0.9502], ["O", 0.9891, 0.023, 0.4801], ["O", 0.1453, 0.3135, 0.7654], ["O", 0.5317, 0.4652, 0.7202], ["Ta", 0.3383, 0.3413, 0.8624], ["O", 0.4763, 0.1983, 0.7794], ["O", 0.4855, 0.9942, 0.905], ["O", 0.3569, 0.8695, 0.4525], ["O", 0.8829, 0.2115, 0.8907], ["O", 0.8382, 0.9771, 0.7995], ["Ta", 0.563, 0.5274, 0.8713], ["O", 0.0578, 0.7004, 0.678], ["O", 0.8757, 0.8825, 0.4344], ["O", 0.3493, 0.2484, 0.4924], ["O", 0.6892, 0.151, 0.82], ["Ge", 0.5085, 0.6802, 0.7865], ["O", 0.0332, 0.6218, 0.5553], ["O", 0.4928, 0.4114, 0.4291], ["O", 0.7691, 0.3157, 0.9529], ["O", 0.4629, 0.2083, 0.7002], ["O", 0.1838, 0.3865, 0.8886], ["Ta", 0.0394, 0.2681, 0.8956], ["Ge", 0.4073, 0.3009, 0.5386], ["Ge", 0.5908, 0.5177, 0.6167], ["O", 0.4561, 0.9023, 0.6112], ["O", 0.2738, 0.9874, 0.9473], ["Ge", 0.9368, 0.5159, 0.5373], ["O", 0.072, 0.8765, 0.9298], ["O", 0.6306, 0.6434, 0.6657], ["O", 0.2335, 0.5502, 0.6135], ["Ge", 0.0232, 0.473, 0.7622], ["O", 0.4669, 0.6241, 0.4853], ["O", 0.9133, 0.3626, 0.7675], ["Ta", 0.4624, 0.0668, 0.7435], ["O", 0.0359, 0.2574, 0.8377], ["O", 0.8243, 0.6792, 0.617], ["O", 0.5741, 0.6843, 0.8874], ["O", 0.5349, 0.2234, 0.5462], ["O", 0.6999, 0.8814, 0.9356], ["O", 0.9681, 0.6282, 0.7575], ["O", 0.4152, 0.4834, 0.8907], ["O", 0.7796, 0.2683, 0.7009], ["O", 0.3118, 0.3951, 0.7228], ["Ge", 0.7805, 0.7142, 0.5659], ["Ge", 0.109, 0.6705, 0.5074], ["O", 0.0892, 0.0699, 0.7829], ["O", 0.6881, 0.8859, 0.6429], ["Ta", 0.1711, 0.9733, 0.8993], ["Ge", 0.4497, 0.3586, 0.6951], ["Ge", 0.3487, 0.5513, 0.5076], ["O", 0.6308, 0.759, 0.5725], ["O", 0.6135, 0.6997, 0.7481], ["Ge", 0.3026, 0.4146, 0.6152], ["O", 0.4555, 0.7987, 0.8148], ["O", 0.6683, 0.3592, 0.7767], ["Ge", 0.9683, 0.7376, 0.7196], ["Ge", 0.818, 0.4401, 0.9259], ["O", 0.9629, 0.4481, 0.9023], ["O", 0.8653, 0.3801, 0.4547], ["O", 0.7753, 0.7568, 0.4837], ["Ta", 0.0861, 0.6616, 0.8147], ["O", 0.2472, 0.6393, 0.5321], ["O", 0.418, 0.4574, 0.5439], ["O", 0.3921, 0.2288, 0.9015], ["O", 0.1979, 0.7918, 0.7997], ["Ge", 0.5911, 0.2627, 0.8075], ["O", 0.3499, 0.991, 0.777], ["O", 0.5355, 0.1629, 0.9705], ["O", 0.6452, 0.9074, 0.8501], ["O", 0.6424, 0.171, 0.8972], ["O", 0.0225, 0.5086, 0.8172], ["O", 0.8251, 0.7623, 0.7014], ["Ge", 0.3558, 0.9512, 0.6469], ["Ge", 0.1364, 0.2033, 0.8033], ["O", 0.4378, 0.4214, 0.6441], ["Ta", 0.2057, 0.6792, 0.6524], ["O", 0.5177, 0.0276, 0.4834], ["Ge", 0.7826, 0.3693, 0.7421], ["Ge", 0.3205, 0.876, 0.8125], ["O", 0.2684, 0.2139, 0.8315], ["Ge", 0.9505, 0.2928, 0.5973], ["O", 0.0337, 0.802, 0.5009], ["O", 0.814, 0.2231, 0.6101], ["Ta", 0.107, 0.5451, 0.9145], ["O", 0.3817, 0.365, 0.983], ["Ge", 0.7926, 0.3243, 0.6513], ["O", 0.7715, 0.5122, 0.7209], ["O", 0.6917, 0.2249, 0.4827], ["O", 0.2516, 0.8369, 0.6432], ["O", 0.1214, 0.1116, 0.9938], ["O", 0.3025, 0.6334, 0.6894], ["O", 0.1485, 0.6395, 0.8698], ["Ge", 0.7498, 0.7506, 0.6558], ["O", 0.7101, 0.4686, 0.8891], ["Ta", 0.9962, 0.9342, 0.8003]]}, "structure_after_r2scan": {"lattice_angstrom": [[11.361, 0.0, 0.0], [0.0, 11.361, 0.0], [0.0, 0.0, 32.826]], "sites_fractional": [["Ge", 0.9798, 0.9911, 0.4286], ["Ge", 0.2736, 0.2911, 0.4436], ["Ge", 0.967, 0.4785, 0.4328], ["Ge", 0.2541, 0.7688, 0.4262], ["Ge", 0.4634, 0.9672, 0.4316], ["Ge", 0.7636, 0.269, 0.4352], ["Ge", 0.5045, 0.5674, 0.4354], ["Ge", 0.7423, 0.7401, 0.435], ["Ge", 0.1203, 0.3699, 0.3952], ["Ge", 0.3751, 0.1382, 0.3956], ["Ge", 0.1218, 0.8862, 0.3872], ["Ge", 0.3703, 0.6381, 0.3846], ["Ge", 0.6259, 0.3662, 0.3901], ["Ge", 0.8693, 0.132, 0.39], ["Ge", 0.6209, 0.8715, 0.3919], ["Ge", 0.874, 0.6305, 0.3906], ["Ge", 0.0004, 0.2501, 0.3468], ["Ge", 0.2536, 0.0108, 0.3474], ["Ge", 0.0012, 0.7505, 0.3463], ["Ge", 0.2464, 0.4959, 0.3482], ["Ge", 0.5005, 0.2463, 0.3463], ["Ge", 0.7459, 0.9997, 0.3477], ["Ge", 0.5035, 0.7541, 0.344], ["Ge", 0.7493, 0.5018, 0.3475], ["Ge", 0.125, 0.125, 0.3028], ["Ge", 0.375, 0.375, 0.3028], ["Ge", 0.125, 0.625, 0.3028], ["Ge", 0.375, 0.875, 0.3028], ["Ge", 0.625, 0.125, 0.3028], ["Ge", 0.875, 0.375, 0.3028], ["Ge", 0.625, 0.625, 0.3028], ["Ge", 0.875, 0.875, 0.3028], ["Ge", 0.0, 0.0, 0.2596], ["Ge", 0.25, 0.25, 0.2596], ["Ge", 0.0, 0.5, 0.2596], ["Ge", 0.25, 0.75, 0.2596], ["Ge", 0.5, 0.0, 0.2596], ["Ge", 0.75, 0.25, 0.2596], ["Ge", 0.5, 0.5, 0.2596], ["Ge", 0.75, 0.75, 0.2596], ["Ge", 0.125, 0.375, 0.2163], ["Ge", 0.375, 0.125, 0.2163], ["Ge", 0.125, 0.875, 0.2163], ["Ge", 0.375, 0.625, 0.2163], ["Ge", 0.625, 0.375, 0.2163], ["Ge", 0.875, 0.125, 0.2163], ["Ge", 0.625, 0.875, 0.2163], ["Ge", 0.875, 0.625, 0.2163], ["Ge", 0.0, 0.25, 0.173], ["Ge", 0.25, 0.0, 0.173], ["Ge", 0.0, 0.75, 0.173], ["Ge", 0.25, 0.5, 0.173], ["Ge", 0.5, 0.25, 0.173], ["Ge", 0.75, 0.0, 0.173], ["Ge", 0.5, 0.75, 0.173], ["Ge", 0.75, 0.5, 0.173], ["Ge", 0.125, 0.125, 0.1298], ["Ge", 0.375, 0.375, 0.1298], ["Ge", 0.125, 0.625, 0.1298], ["Ge", 0.375, 0.875, 0.1298], ["Ge", 0.625, 0.125, 0.1298], ["Ge", 0.875, 0.375, 0.1298], ["Ge", 0.625, 0.625, 0.1298], ["Ge", 0.875, 0.875, 0.1298], ["Ge", 0.9991, 0.9985, 0.0836], ["Ge", 0.2465, 0.2496, 0.0883], ["Ge", 0.9964, 0.5041, 0.0861], ["Ge", 0.2487, 0.7467, 0.0847], ["Ge", 0.5016, 0.9992, 0.0856], ["Ge", 0.7547, 0.2447, 0.0847], ["Ge", 0.5024, 0.4979, 0.086], ["Ge", 0.7525, 0.7534, 0.0857], ["Ge", 0.1209, 0.3718, 0.045], ["Ge", 0.3684, 0.1221, 0.046], ["Ge", 0.1276, 0.8684, 0.0386], ["Ge", 0.3718, 0.619, 0.042], ["Ge", 0.6333, 0.3769, 0.042], ["Ge", 0.8622, 0.1082, 0.0379], ["Ge", 0.6242, 0.8755, 0.04], ["Ge", 0.8921, 0.6463, 0.0418], ["Ge", 0.0159, 0.2286, 0.003], ["Ge", 0.2337, 0.0175, 0.9984], ["Ge", 0.0046, 0.7734, 0.9829], ["Ge", 0.2733, 0.4625, 0.0027], ["Ge", 0.4792, 0.2626, 0.0077], ["Ge", 0.7621, 0.9527, 0.9849], ["Ge", 0.5079, 0.7328, 0.0004], ["Ge", 0.7304, 0.5458, 0.0076], ["Ta", 0.5539, 0.8436, 0.9071], ["O", 0.579, 0.9688, 0.7639], ["O", 0.2117, 0.5054, 0.9542], ["O", 0.6096, 0.0234, 0.5675], ["O", 0.0463, 0.1702, 0.6001], ["Ta", 0.8907, 0.8903, 0.5021], ["O", 0.2968, 0.4219, 0.8113], ["O", 0.2689, 0.9035, 0.8626], ["Ge", 0.1452, 0.1487, 0.6402], ["O", 0.8069, 0.0615, 0.9482], ["Ge", 0.6022, 0.5601, 0.7123], ["O", 0.0886, 0.1091, 0.9038], ["Ge", 0.4847, 0.132, 0.9188], ["O", 0.0188, 0.6409, 0.949], ["O", 0.002, 0.5334, 0.4852], ["O", 0.2853, 0.2642, 0.5805], ["O", 0.2406, 0.0355, 0.6297], ["O", 0.8656, 0.8389, 0.9798], ["O", 0.9203, 0.3734, 0.6363], ["O", 0.6638, 0.4109, 0.6365], ["Ge", 0.582, 0.8904, 0.5896], ["O", 0.6518, 0.6085, 0.4374], ["Ge", 0.2781, 0.4805, 0.7631], ["Ge", 0.7464, 0.1795, 0.9235], ["O", 0.4002, 0.9518, 0.6932], ["O", 0.8507, 0.8243, 0.5569], ["O", 0.0098, 0.2931, 0.9529], ["O", 0.1765, 0.6686, 0.4574], ["O", 0.094, 0.1507, 0.6914], ["O", 0.546, 0.5542, 0.8154], ["O", 0.6087, 0.6215, 0.9855], ["O", 0.8091, 0.5359, 0.9606], ["O", 0.2004, 0.2952, 0.6524], ["O", 0.9819, 0.8382, 0.7449], ["O", 0.0342, 0.9285, 0.8548], ["Ta", 0.6262, 0.0952, 0.5135], ["O", 0.9458, 0.7375, 0.8209], ["O", 0.3625, 0.6055, 0.759], ["Ge", 0.1333, 0.2941, 0.7097], ["O", 0.7713, 0.0105, 0.51], ["O", 0.7801, 0.5585, 0.5356], ["O", 0.9477, 0.3581, 0.5479], ["O", 0.499, 0.3259, 0.8424], ["O", 0.0463, 0.419, 0.7069], ["O", 0.1399, 0.5482, 0.7653], ["O", 0.2893, 0.4422, 0.4593], ["Ge", 0.6688, 0.9779, 0.8111], ["O", 0.4596, 0.7872, 0.9521], ["O", 0.9956, 0.0176, 0.4817], ["O", 0.1204, 0.2787, 0.7633], ["O", 0.5033, 0.4435, 0.7183], ["Ta", 0.3172, 0.3268, 0.8607], ["O", 0.4553, 0.1686, 0.7794], ["O", 0.4673, 0.9856, 0.9049], ["O", 0.3562, 0.8673, 0.4511], ["O", 0.8542, 0.2237, 0.8887], ["O", 0.8192, 0.9497, 0.8007], ["Ta", 0.5422, 0.5184, 0.871], ["O", 0.0353, 0.6855, 0.6724], ["O", 0.8714, 0.8774, 0.4413], ["O", 0.2793, 0.2255, 0.4937], ["O", 0.671, 0.1299, 0.8184], ["Ge", 0.4811, 0.6611, 0.785], ["O", 0.0208, 0.6106, 0.5549], ["O", 0.5165, 0.4135, 0.4264], ["O", 0.7459, 0.3092, 0.9529], ["O", 0.4376, 0.1818, 0.701], ["O", 0.162, 0.3669, 0.8869], ["Ta", 0.0178, 0.2538, 0.894], ["Ge", 0.3688, 0.2737, 0.534], ["Ge", 0.6059, 0.5307, 0.6088], ["O", 0.4349, 0.8951, 0.6056], ["O", 0.2597, 0.9885, 0.9453], ["Ge", 0.9268, 0.5073, 0.5342], ["O", 0.0678, 0.8538, 0.9365], ["O", 0.5976, 0.6326, 0.664], ["O", 0.2133, 0.515, 0.612], ["Ge", 0.9914, 0.4621, 0.757], ["O", 0.4554, 0.6049, 0.485], ["O", 0.8864, 0.3464, 0.7615], ["Ta", 0.4423, 0.0398, 0.743], ["O", 0.0152, 0.2337, 0.8362], ["O", 0.7512, 0.6429, 0.6062], ["O", 0.552, 0.672, 0.8883], ["O", 0.5024, 0.204, 0.5337], ["O", 0.6748, 0.8804, 0.9391], ["O", 0.9276, 0.6034, 0.7477], ["O", 0.3936, 0.4688, 0.8878], ["O", 0.7504, 0.2547, 0.6945], ["O", 0.286, 0.3667, 0.7231], ["Ge", 0.7519, 0.7086, 0.5508], ["Ge", 0.1028, 0.6606, 0.5071], ["O", 0.0737, 0.0385, 0.7849], ["O", 0.6634, 0.8691, 0.6354], ["Ta", 0.1477, 0.9515, 0.9022], ["Ge", 0.4226, 0.332, 0.6948], ["Ge", 0.335, 0.5257, 0.502], ["O", 0.6063, 0.7659, 0.5579], ["O", 0.5843, 0.6792, 0.7458], ["Ge", 0.2845, 0.3803, 0.6154], ["O", 0.4255, 0.7773, 0.8136], ["O", 0.642, 0.3318, 0.7724], ["Ge", 0.944, 0.7196, 0.7141], ["Ge", 0.7986, 0.4295, 0.9242], ["O", 0.9425, 0.4409, 0.9007], ["O", 0.8644, 0.3767, 0.4542], ["O", 0.7695, 0.7594, 0.4901], ["Ta", 0.0684, 0.6346, 0.8176], ["O", 0.2346, 0.6074, 0.53], ["O", 0.3909, 0.4266, 0.5389], ["O", 0.3693, 0.2174, 0.9012], ["O", 0.1666, 0.7765, 0.7992], ["Ge", 0.5693, 0.2393, 0.8062], ["O", 0.3254, 0.9668, 0.7753], ["O", 0.5243, 0.1568, 0.9694], ["O", 0.6225, 0.8886, 0.8503], ["O", 0.6185, 0.1673, 0.8951], ["O", 0.9907, 0.4908, 0.8126], ["O", 0.8065, 0.7509, 0.6912], ["Ge", 0.3386, 0.9226, 0.6454], ["Ge", 0.1174, 0.1763, 0.8029], ["O", 0.4148, 0.3869, 0.6444], ["Ta", 0.1847, 0.6438, 0.6508], ["O", 0.5346, 0.0091, 0.4787], ["Ge", 0.7532, 0.3506, 0.7372], ["Ge", 0.292, 0.8575, 0.8125], ["O", 0.2491, 0.1949, 0.8309], ["Ge", 0.937, 0.2784, 0.5933], ["O", 0.0357, 0.7979, 0.505], ["O", 0.7961, 0.2144, 0.6038], ["Ta", 0.0878, 0.5257, 0.9184], ["O", 0.3791, 0.3613, 0.9832], ["Ge", 0.7767, 0.3131, 0.6459], ["O", 0.7383, 0.493, 0.716], ["O", 0.6924, 0.2169, 0.4797], ["O", 0.2541, 0.7929, 0.6433], ["O", 0.1199, 0.1192, 0.9914], ["O", 0.2619, 0.5864, 0.6911], ["O", 0.1282, 0.6154, 0.8713], ["Ge", 0.718, 0.7334, 0.6493], ["O", 0.6879, 0.4544, 0.8877], ["Ta", 0.9779, 0.9033, 0.8013]]}, "definitions": "The barrier for holes is the channel's valence edge less the insulator's, and that for electrons is the insulator's conduction edge less the channel's. By our own rule, the glass's valence edge passes over one filled level for every 20 anions, which in oxides usually puts it 0.2 to 0.7 eV under the highest, and with nitrogen can put it further. Its conduction edge passes over up to as many empty levels that are spread over fewer than ten atoms.", "run_times": ["r²SCAN and HSE06 on the channel's crystal in our DFT code (8 atoms): 44 s on 16 vCPUs (Intel Xeon).", "melt, quench and vibrations of the glass with PET-MAD, 6 runs (107 atoms): 1,189 to 2,142 s each on 4 vCPUs (AMD EPYC, Intel Xeon).", "r²SCAN relaxation of the glass in our DFT code, 6 runs (107 atoms): 182 to 937 s each on 16 vCPUs (AMD EPYC, Intel Xeon).", "levels of the glass in our DFT code, once with HSE06 and twice with dielectric-dependent PBE0, 6 runs (107 atoms): 372 to 772 s each on 16 vCPUs (AMD EPYC, Intel Xeon).", "melt and quench of the insulator on the channel with PET-MAD, 10 runs (230 atoms): 1,084 to 1,915 s each on 16 vCPUs (AMD EPYC).", "r²SCAN relaxation of the stack in our DFT code, 10 runs (230 atoms): 247 to 568 s each on 16 vCPUs (Intel Xeon)."]}